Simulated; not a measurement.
{"formula": "MgMnV(PO4)2F2", "space_group": "P1", "property": "relaxed structure and formation energy", "method": {"name": "r²SCAN+U (U = 1.7 eV on Mn and 1 eV on V)", "program": "dft", "known_error": "On oxides and halides with a U in our tests, it missed measured formation enthalpies by 0.03 eV per atom and volumes by 1% on average. Its competing phases and elements may have used any of our builds. Put on one zero, their energies agreed within 0.13 meV per atom in nine of ten, but about one magnetic run in fifty ended in another state."}, "notes": ["DFT took every step of the relaxation. No distortion of lower symmetry was looked for, except any that an order of spins or orbitals brings, so the crystal may be unstable against one.", "The hull is built from a list of measured and predicted phases of these elements, in the same method. Most of those were relaxed by a learned potential and then loosely by DFT, which in a few left the potential's cell as it was.", "The energies of the metals with a U, and of O₂, F₂ and Cl₂, each have a shift that is fitted to measured formation enthalpies.", "In our tests on fluorides of Cr and Co, the method favoured the metal's higher valence by about 0.2 eV per metal atom, which bears on the energy above the hull.", "A label such as P1 counts that element's sites, in the structure's order.", "Its gap is called direct or indirect in the zone of the magnetic cell, which is twice as large as the crystal's primitive cell and folds its bands.", "In our tests on oxides, the gap in r²SCAN with a U missed measured ones by 0.5 eV on average, and was about as often too wide as too narrow.", "r²SCAN+U can choose the wrong magnetic order, or give one to a crystal that really has none."], "caution": "Some of these results are doubtful; see the notes after them.", "values": {"formation_energy_eV_per_atom": -2.687, "energy_above_hull_meV_per_atom": 61, "band_gap_eV": 0.56, "gap_is_direct": false, "least_direct_gap_eV": 0.58, "density_g_per_cm3": 3.26, "volume_Å3_per_atom": 12.15, "magnetic_order": "antiferromagnetic", "kind_of_order_is_decided_in_this_method": true, "net_moment_μB_per_formula_unit": 0.0, "dimensions_of_bonding": 3, "is_polar": true, "nearest_neighbours_Å": {"P–O": 1.49, "V–O": 1.78, "V–F": 1.85, "Mg–F": 1.94, "Mn–O": 2.0}, "neighbours": {"Mg": "1 F at 1.94 Å and 4 O at 2.00 to 2.11 Å", "Mn": "4 O at 2.00 to 2.17 Å and 2 F at 2.07 and 2.36 Å [MnO₄F₂ octahedron, uneven bonds, angles 79 to 101°]", "V": "4 O at 1.78 to 2.02 Å and 2 F at 1.85 and 1.98 Å [VO₄F₂ octahedron, uneven bonds, angles 85 to 98°]", "P1 and P2": "4 O at 1.49 to 1.58 Å", "O1": "1 P at 1.58 Å, 1 V at 2.02 Å and 1 Mg at 2.11 Å", "O2, O7 and O8": "1 P at 1.53 to 1.58 Å and 1 V at 1.78 to 1.94 Å (P–O–V 143 to 150°)", "O3, O4 and O6": "1 P at 1.53 to 1.54 Å, 1 Mg at 2.00 to 2.07 Å and 1 Mn at 2.12 to 2.17 Å", "O5": "1 P at 1.49 Å and 1 Mn at 2.00 Å (P–O–Mn 147°)", "F1": "1 V at 1.85 Å and 1 Mn at 2.07 Å (V–F–Mn 131°)", "F2": "1 Mg at 1.94 Å, 1 V at 1.98 Å and 1 Mn at 2.36 Å"}, "shortest_distances_of_other_pairs_Å": {"Mg–Mn": 3.07, "Mn–V": 3.56, "Mg–V": 3.57}, "lowest_mixture_of_other_formulas": [{"formula": "Mn(VO)2(PO4)2", "space_group": "P2_1/c", "share_of_atoms": 0.333, "formation_energy_eV_per_atom": -2.49, "structure_is_by_analogy": true}, {"formula": "Mn2P2O7", "space_group": "C2/m", "share_of_atoms": 0.244, "formation_energy_eV_per_atom": -2.459}, {"formula": "VP2O7", "space_group": "P-1", "share_of_atoms": 0.222, "formation_energy_eV_per_atom": -2.462, "structure_is_from": "Alexandria"}, {"formula": "MgF2", "space_group": "P4_2/mnm", "share_of_atoms": 0.2, "formation_energy_eV_per_atom": -3.849, "structure_is_from": "the Materials Project"}], "energy_above_that_mixture_meV_per_atom": 61}, "structure": {"cell": {"a": 5.265, "b": 5.277, "c": 7.464, "alpha": 105.65, "beta": 109.98, "gamma": 97.18}, "sites": [["Mg", "1a", 0, 0, 0], ["Mn", "1a", 0.411, 0.0818, 0.7997], ["V", "1a", -0.0662, 0.5943, 0.3315], ["P", "1a", 0.3063, 0.6287, 0.0582], ["P", "1a", 0.5715, 0.5413, 0.5961], ["O", "1a", 0.1118, 0.7366, 0.1668], ["O", "1a", 0.2737, 0.4823, 0.4372], ["O", "1a", 0.2501, 0.7733, 0.9007], ["O", "1a", 0.2192, 0.3184, 0.9714], ["O", "1a", 0.6019, 0.3645, 0.7243], ["O", "1a", 0.68, 0.8409, 0.7302], ["O", "1a", 0.6146, 0.7227, 0.1986], ["O", "1a", 0.7584, 0.4771, 0.4705], ["F", "1a", 0.078, -0.0619, 0.5223], ["F", "1a", 0.7995, 0.2394, 0.112]], "relaxed_in": "r²SCAN+U (U = 1.7 eV on Mn and 1 eV on V)", "before_relaxation": {"source": "a calculated one from the Materials Project", "space_group": "P1", "cell": {"a": 5.326, "b": 5.351, "c": 7.47, "alpha": 107.99, "beta": 106.75, "gamma": 96.06}, "sites": [["Mg", "1a", 0, 0, 0], ["Mn", "1a", 0.4995, 0.1779, 0.7732], ["V", "1a", 0.0258, 0.685, 0.3038], ["P", "1a", 0.4389, 0.7755, 0.0289], ["P", "1a", 0.6084, 0.5814, 0.5527], ["O", "1a", 0.2685, 0.8294, 0.1708], ["O", "1a", 0.3078, 0.5205, 0.439], ["O", "1a", 0.338, 0.969, 0.9136], ["O", "1a", 0.3509, 0.4785, 0.8944], ["O", "1a", 0.6853, 0.3748, 0.6548], ["O", "1a", 0.7055, 0.8715, 0.723], ["O", "1a", 0.7475, 0.8603, 0.1324], ["O", "1a", 0.7647, 0.5674, 0.4073], ["F", "1a", 0.1599, 0.0209, 0.5203], ["F", "1a", 0.8998, 0.3441, 0.0587]]}}, "notes_on_the_results": {"notes": ["The crystal's relaxation moved far from the starting structure.", "Through its 4 O and 1 F, Mg shares edges with 2 Mn and 1 P, and corners with 2 V and 2 P. Through its 4 O and 2 F, Mn shares edges with 2 Mg, and corners with 2 V and 4 P. Through its 4 O and 2 F, V shares corners with 2 Mg, 2 Mn and 4 P. Through its 4 O, P1 shares an edge with 1 Mg, and corners with 1 Mg, 2 Mn and 2 V. Through its 4 O, P2 shares corners with 1 Mg, 2 Mn and 2 V.", "Started from a learned potential's guess instead, DFT relaxes the crystal into another form, which isn't clearly lower.", "The formation energy is relative to hcp Mg, Mn's fitted energy, V's fitted energy, black P (measured enthalpies usually start from red P or else from white P, which lies higher), O₂'s fitted energy and F₂'s fitted energy.", "Another structure of this formula, one from the Materials Project in space group P-1, lies 6 meV per atom below the crystal. That structure has a formation energy of −2.693 eV per atom and 11.8 Å³ per atom, and is listed with 15 atoms in its primitive cell. On its own mesh of k-points, that structure's gap is zero in r²SCAN+U (a full calculation may find another magnetic order, and a gap that differs by about 1 eV).", "Occupations of the d shells' natural orbitals, out of 1 for each spin, with U = 1.7 eV on Mn and 1 eV on V: Mn, majority 1.00 × 3, 0.99, 0.97 and minority 0.09, 0.07, 0.03 × 2, 0.02; V, majority 0.99, 0.33, 0.26, 0.24, 0.22 and minority 0.29, 0.25, 0.18, 0.16, 0.11.", "The electrons with a U may settle in several states, and this is the lowest that a search found in this cell."]}, "run_times": {"relaxation_and_ground_state": ["The learned potential PET-OMat, first guess at the structure, which DFT may not use (15 atoms): 9 s on 4 vCPUs (Intel Xeon).", "r²SCAN+U single point, 75 runs (spin-polarised): from 7 s (30 atoms, 24 k-points, light settings) to 2.6 min (30 atoms, 144 k-points) on 16 vCPUs, summing to 45 min.", "r²SCAN+U search for the lowest filling of the orbitals, 4 runs (spin-polarised, light settings): from 45 s (30 atoms, 12 k-points) to 2.5 min (15 atoms, 18 k-points) on 4 vCPUs (Intel Xeon), summing to 8.1 min.", "r²SCAN+U relaxation, 8 runs (spin-polarised): from 25 s (15 atoms, 120 k-points, 6 steps) to 4.9 min (30 atoms, 60 k-points, 11 steps) on 16 vCPUs, summing to 16 min.", "r²SCAN+U single point with band energies, 2 runs (30 atoms, 135 k-points, spin-polarised): 55 s (bands at 51 k-points) and 5.1 min (bands at 226 k-points) on 16 vCPUs.", "Together these used 18 vCPU-hours."]}}